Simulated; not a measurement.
{"series": "A free film of monoclinic (P2₁/c) Hf0.5Zr0.5O2 with (001) faces, 2 layers of cations thick, at its crystal's own lattice, with both faces ended alike", "what_changes": "the ending", "about": "These values are gathered from the members' own records, and the series may have further members that aren't given here. A pair of members is compared in the methods that have both. The methods disagree on it if two put it in opposite orders, each by more than any stated margin, and it's otherwise too close to tell if one is within that margin. Signs are counted likewise. A percentage is null where the mean size is within the margin. Agreement between methods doesn't show that they're right.", "quantities": [{"quantity": "the film's gap, in eV", "methods_and_checks": [{"for": ["bare"], "about": "Single points, in VASP unless another code is named, on r²SCAN+rVV10 structures that the learned potential PET-MAD searched, at 0 K with static nuclei. One-shot HSE06 is HSE06's energy and levels on r²SCAN+rVV10's orbitals, without self-consistency. The crystals' ionisation energies in HSE06, one-shot or self-consistent, against 9 from photoemission on oxides and GaN: 7% off on average (our mark is 10%), and 3 are too large in size; the changes between them are 71% off (mark 50%), and 24 of 27 go the right way. This missed our marks. A search with twice the effort, from another seed, found a lower form, by over 0.02 J/m², in 0 of 40 bare films that keep their phase. The largest gain was 0.00 J/m², or 0% of their mean surface energy. The records give the forms so found, but a film with no such start may have missed as much. One-shot gaps are wider than self-consistent ones by 10% in TiO2, 32% in CeO2, and within 5% of them in our other compounds that had both."}, {"for": ["2 × (H2O taken up) on each face"], "about": "Single points, in VASP unless another code is named, on r²SCAN+rVV10 structures that the learned potential PET-MAD searched, at 0 K with static nuclei. One-shot HSE06 is HSE06's energy and levels on r²SCAN+rVV10's orbitals, without self-consistency. The crystals' ionisation energies in HSE06, one-shot or self-consistent, against 9 from photoemission on oxides and GaN: 7% off on average (our mark is 10%), and 3 are too large in size; the changes between them are 71% off (mark 50%), and 24 of 27 go the right way. This missed our marks. A search with twice the effort, from another seed, found a lower form, by over 0.02 J/m², in 3 of 34 films with an ending or moved ions that keep their phase. The largest gain was 0.09 J/m², or 8% of their mean surface energy. The records give the forms so found, but a film with no such start may have missed as much. With hydrogen on the faces, the levels depend on which of several nearly tied arrangements is lowest. In 33 of our first 94 watered films with several forms, those within 0.1 eV of each other differed by over 0.5 eV in the vacuum's step, and by up to 1.9 eV, or 30% of an ionisation energy. One-shot gaps are wider than self-consistent ones by 10% in TiO2, 32% in CeO2, and within 5% of them in our other compounds that had both."}, {"for": ["2 × (O replaced by 2 F) on each face"], "about": "Single points, in VASP unless another code is named, on r²SCAN+rVV10 structures that the learned potential PET-MAD searched, at 0 K with static nuclei. One-shot HSE06 is HSE06's energy and levels on r²SCAN+rVV10's orbitals, without self-consistency. The crystals' ionisation energies in HSE06, one-shot or self-consistent, against 9 from photoemission on oxides and GaN: 7% off on average (our mark is 10%), and 3 are too large in size; the changes between them are 71% off (mark 50%), and 24 of 27 go the right way. This missed our marks. A search with twice the effort, from another seed, found a lower form, by over 0.02 J/m², in 3 of 34 films with an ending or moved ions that keep their phase. The largest gain was 0.09 J/m², or 8% of their mean surface energy. The records give the forms so found, but a film with no such start may have missed as much. One-shot gaps are wider than self-consistent ones by 10% in TiO2, 32% in CeO2, and within 5% of them in our other compounds that had both."}], "members": [{"member": "bare", "note": "A film that we count as having left this phase is 0.45 J/m² lower in r²SCAN+rVV10. Any faces with which it leaves its phase are passed over, so its faces needn't be those that it has at other thicknesses.", "r²SCAN+rVV10": 3.83, "one-shot HSE06": 5.0, "HSE06": 4.88}, {"member": "2 × (H2O taken up) on each face", "note": "The bare film that its change counts from is only metastable, 0.45 J/m² over one that has left the phase, in r²SCAN+rVV10.", "r²SCAN+rVV10": 4.62, "one-shot HSE06": 5.86, "HSE06": 5.77}, {"member": "2 × (O replaced by 2 F) on each face", "note": "The bare film that its change counts from is only metastable, 0.45 J/m² over one that has left the phase, in r²SCAN+rVV10.", "r²SCAN+rVV10": 5.32, "one-shot HSE06": 6.61, "HSE06": 6.53}], "agreement": {"margin": 0.05, "all methods": {"on_each_member's_sign": {"agree": 3, "disagree": 0}, "on_each_pair's_order": {"agree": 3, "disagree": 0}}, "one-shot HSE06 against r²SCAN+rVV10": {"on_each_member's_sign": {"agree": 3, "disagree": 0}, "on_each_pair's_order": {"agree": 3, "disagree": 0}, "mean_difference": 1.23, "mean_absolute_difference_as_percent_of_the_mean_size": 26.9, "mean_absolute_difference_in_changes_between_members_as_percent_of_their_mean_size": 8.1}, "HSE06 against r²SCAN+rVV10": {"on_each_member's_sign": {"agree": 3, "disagree": 0}, "on_each_pair's_order": {"agree": 3, "disagree": 0}, "mean_difference": 1.14, "mean_absolute_difference_as_percent_of_the_mean_size": 24.8, "mean_absolute_difference_in_changes_between_members_as_percent_of_their_mean_size": 10.7}}}, {"quantity": "the crystal's ionisation energy through the film's faces, as their mean, in eV", "methods_and_checks": [{"for": ["bare"], "about": "Single points, in VASP unless another code is named, on r²SCAN+rVV10 structures that the learned potential PET-MAD searched, at 0 K with static nuclei. One-shot HSE06 is HSE06's energy and levels on r²SCAN+rVV10's orbitals, without self-consistency. The crystals' ionisation energies in HSE06, one-shot or self-consistent, against 9 from photoemission on oxides and GaN: 7% off on average (our mark is 10%), and 3 are too large in size; the changes between them are 71% off (mark 50%), and 24 of 27 go the right way. This missed our marks. A search with twice the effort, from another seed, found a lower form, by over 0.02 J/m², in 0 of 40 bare films that keep their phase. The largest gain was 0.00 J/m², or 0% of their mean surface energy. The records give the forms so found, but a film with no such start may have missed as much. One-shot gaps are wider than self-consistent ones by 10% in TiO2, 32% in CeO2, and within 5% of them in our other compounds that had both."}, {"for": ["2 × (H2O taken up) on each face"], "about": "Single points, in VASP unless another code is named, on r²SCAN+rVV10 structures that the learned potential PET-MAD searched, at 0 K with static nuclei. One-shot HSE06 is HSE06's energy and levels on r²SCAN+rVV10's orbitals, without self-consistency. The crystals' ionisation energies in HSE06, one-shot or self-consistent, against 9 from photoemission on oxides and GaN: 7% off on average (our mark is 10%), and 3 are too large in size; the changes between them are 71% off (mark 50%), and 24 of 27 go the right way. This missed our marks. A search with twice the effort, from another seed, found a lower form, by over 0.02 J/m², in 3 of 34 films with an ending or moved ions that keep their phase. The largest gain was 0.09 J/m², or 8% of their mean surface energy. The records give the forms so found, but a film with no such start may have missed as much. With hydrogen on the faces, the levels depend on which of several nearly tied arrangements is lowest. In 33 of our first 94 watered films with several forms, those within 0.1 eV of each other differed by over 0.5 eV in the vacuum's step, and by up to 1.9 eV, or 30% of an ionisation energy. One-shot gaps are wider than self-consistent ones by 10% in TiO2, 32% in CeO2, and within 5% of them in our other compounds that had both."}, {"for": ["2 × (O replaced by 2 F) on each face"], "about": "Single points, in VASP unless another code is named, on r²SCAN+rVV10 structures that the learned potential PET-MAD searched, at 0 K with static nuclei. One-shot HSE06 is HSE06's energy and levels on r²SCAN+rVV10's orbitals, without self-consistency. The crystals' ionisation energies in HSE06, one-shot or self-consistent, against 9 from photoemission on oxides and GaN: 7% off on average (our mark is 10%), and 3 are too large in size; the changes between them are 71% off (mark 50%), and 24 of 27 go the right way. This missed our marks. A search with twice the effort, from another seed, found a lower form, by over 0.02 J/m², in 3 of 34 films with an ending or moved ions that keep their phase. The largest gain was 0.09 J/m², or 8% of their mean surface energy. The records give the forms so found, but a film with no such start may have missed as much. One-shot gaps are wider than self-consistent ones by 10% in TiO2, 32% in CeO2, and within 5% of them in our other compounds that had both."}], "members": [{"member": "bare", "note": "A film that we count as having left this phase is 0.45 J/m² lower in r²SCAN+rVV10. Any faces with which it leaves its phase are passed over, so its faces needn't be those that it has at other thicknesses.", "r²SCAN+rVV10": 7.33, "one-shot HSE06": 8.07, "HSE06": 8.06}, {"member": "2 × (H2O taken up) on each face", "note": "The bare film that its change counts from is only metastable, 0.45 J/m² over one that has left the phase, in r²SCAN+rVV10.", "r²SCAN+rVV10": 6.34, "one-shot HSE06": 7.07, "HSE06": 7.05}, {"member": "2 × (O replaced by 2 F) on each face", "note": "The bare film that its change counts from is only metastable, 0.45 J/m² over one that has left the phase, in r²SCAN+rVV10.", "r²SCAN+rVV10": 9.63, "one-shot HSE06": 10.36, "HSE06": 10.48}], "agreement": {"margin": 0.05, "all methods": {"on_each_member's_sign": {"agree": 3, "disagree": 0}, "on_each_pair's_order": {"agree": 3, "disagree": 0}}, "one-shot HSE06 against r²SCAN+rVV10": {"on_each_member's_sign": {"agree": 3, "disagree": 0}, "on_each_pair's_order": {"agree": 3, "disagree": 0}, "mean_difference": 0.733, "mean_absolute_difference_as_percent_of_the_mean_size": 9.4, "mean_absolute_difference_in_changes_between_members_as_percent_of_their_mean_size": 0.3}, "HSE06 against r²SCAN+rVV10": {"on_each_member's_sign": {"agree": 3, "disagree": 0}, "on_each_pair's_order": {"agree": 3, "disagree": 0}, "mean_difference": 0.763, "mean_absolute_difference_as_percent_of_the_mean_size": 9.8, "mean_absolute_difference_in_changes_between_members_as_percent_of_their_mean_size": 4.3}}}, {"quantity": "the mean surface stress, in N/m", "methods_and_checks": [{"for": ["bare"], "about": "Single points, in VASP unless another code is named, on r²SCAN+rVV10 structures that the learned potential PET-MAD searched, at 0 K with static nuclei. One-shot HSE06 is HSE06's energy and levels on r²SCAN+rVV10's orbitals, without self-consistency. It hasn't been checked against measurements. A search with twice the effort, from another seed, found a lower form, by over 0.02 J/m², in 0 of 40 bare films that keep their phase. The largest gain was 0.00 J/m², or 0% of their mean surface energy. The records give the forms so found, but a film with no such start may have missed as much."}, {"for": ["2 × (H2O taken up) on each face", "2 × (O replaced by 2 F) on each face"], "about": "Single points, in VASP unless another code is named, on r²SCAN+rVV10 structures that the learned potential PET-MAD searched, at 0 K with static nuclei. One-shot HSE06 is HSE06's energy and levels on r²SCAN+rVV10's orbitals, without self-consistency. It hasn't been checked against measurements. A search with twice the effort, from another seed, found a lower form, by over 0.02 J/m², in 3 of 34 films with an ending or moved ions that keep their phase. The largest gain was 0.09 J/m², or 8% of their mean surface energy. The records give the forms so found, but a film with no such start may have missed as much."}], "members": [{"member": "bare", "note": "A film that we count as having left this phase is 0.45 J/m² lower in r²SCAN+rVV10. Any faces with which it leaves its phase are passed over, so its faces needn't be those that it has at other thicknesses.", "r²SCAN+rVV10": 1.95}, {"member": "2 × (H2O taken up) on each face", "note": "The bare film that its change counts from is only metastable, 0.45 J/m² over one that has left the phase, in r²SCAN+rVV10.", "r²SCAN+rVV10": 0.73}, {"member": "2 × (O replaced by 2 F) on each face", "note": "The bare film that its change counts from is only metastable, 0.45 J/m² over one that has left the phase, in r²SCAN+rVV10.", "r²SCAN+rVV10": 0.26}]}]}